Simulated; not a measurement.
{"formula": "ScCr4Al8", "space_group": "I4/mmm", "property": "magnetocrystalline anisotropy and orbital moments", "method": {"name": "r²SCAN with spin–orbit coupling, in the projected form, by second variation, summed by tetrahedra, without the spins' canting", "program": "dft", "known_error": "On 20 ferromagnetic metals in our tests, given their measured structures and orders, it had the measured easy direction for 16 and the anisotropy constant within a factor of two for 10, but another order can reverse its sign. r²SCAN has no unique form for spins that can tilt. On 60 random magnets with small cells, in the DFT code but with smearing, older PAW data and coarser k-meshes, the spin–orbit part in its multicollinear form, which we trust less, differed from the projected form's by a median of 21%, and had the other sign for 6."}, "notes": ["The anisotropy is for 0 K, and includes the dipolar energy. We haven't tested the orbital moments against measurements.", "The remaining notes are on the crystal's structure and ground state.", "r²SCAN puts the magnetic metals Cr, Fe and Co too low in energy beside many of their compounds, so one that has been made can seem unstable, most of all where that element is among its competing phases.", "r²SCAN can give a metal moments that are too large, or that the real one lacks, and can choose the wrong order."], "values": {"anisotropy_constant_MJ_per_m3": -0.38, "anisotropy_energy_meV_per_magnetic_atom": -0.12, "easy_plane_at_right_angles_to": "c", "direction_is_clear_of_the_k_point_error": true, "orbital_moments_μB": {"spins along c": {"Cr": -0.004}, "spins along a": {"Cr": -0.007}}}, "structure": {"cell": {"a": 8.918, "c": 5.155}, "sites": [["Sc", "2a", 0, 0, 0], ["Cr", "8f", 0.25, 0.25, 0.25], ["Al", "8i", 0.3458, 0, 0], ["Al", "8j", 0.2773, 0.5, 0]], "relaxed_in": "r²SCAN", "starting_structure": "a guess, made by putting other elements into another crystal's structure, and relaxing or resizing it with learned potentials"}, "ground_state": {"method": "r²SCAN", "program": "dft", "energy_above_hull_meV_per_atom": 39, "magnetic_order": "antiferromagnetic"}, "notes_on_the_results": {"notes": ["In the calculated order, spins are opposed in all of the Cr–Cr pairs at 2.58 Å. The real crystal's pattern can be another.", "Spin–orbit coupling is added to the collinear state by second variation. In r²SCAN the spin moments within atomic spheres are Cr ±2.81 μB.", "The spins lie in the plane at right angles to c. Along c they cost 0.121 meV per magnetic atom more, so K = −0.378 MJ/m³, to within about 0.001 from the k-points and how they are summed.", "In meV per magnetic atom, the energy along a less that along c is made of −0.036 from spin–orbit coupling in second variation with smearing, +0.000 from removing the smearing and −0.085 from the dipolar fields between the atoms (without a sample's shape). Half the change in each element's spin–orbit energy is Sc +0.001, Cr −0.033, Al −0.003. That splits what two elements cause together equally between them, and would add up to the first part if second order were exact.", "Orbital moments are means over a site's atoms, projected on orthogonalised (Löwdin) atomic orbitals, in second variation, and positive where parallel to the atom's spin.", "The dipolar part is summed over the spin density of the run without spin–orbit coupling. It leaves out each atom's field on itself, taking an atom to be all the points that lie nearest to it. With touching spheres as the atoms, it would be −0.090 meV per magnetic atom, in place of −0.085.", "In its projected form, r²SCAN sees the spin density only along the direction that is being tested, so a tilt of the spins away from that direction has no exchange field. Symmetry lets the spins cant when they lie along some of these directions. The projected form leaves out the energy of that canting, which can exceed the whole anisotropy, and reverse its sign.", "The finest k-mesh has 864 points. The directions' energies are summed on it by tetrahedra, which have no smearing but converge more slowly with the k-mesh. The density, the spin and orbital moments and the elements' shares have a Gaussian smearing of 0.1 eV. The PAW data and the cutoff, of 528 eV, are the defaults of the DFT code."]}, "run_times": {"this_property": ["r²SCAN single point (26 atoms, 108 k-points, spin-polarised): 43 s on 4 vCPUs (Intel Xeon).", "NumPy and SciPy, dipolar sum over the spin density: 35 s on 4 vCPUs (Intel Xeon).", "r²SCAN single point with force-theorem magnetic anisotropy, continued from the converged state (26 atoms, 108 k-points, 864-point k-mesh for the non-self-consistent bands, spin-polarised): 7.3 min on 4 vCPUs (Intel Xeon).", "Together these used 35 vCPU-minutes."]}}